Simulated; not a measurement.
{"material": "amorphous SiO₂/largely crystalline HfO₂ with an oxide layer of 75% Al and 25% Ca", "family": "dipole layers between amorphous silica and largely crystalline hafnia", "design": {"dopant": "Ca", "codopant": "Al", "share": 75}, "added_cations_1e14_per_cm2": {"Al": 5.44, "Ca": 1.81}, "method": "Learned potentials made this structure. NEP89 quenched the two films, and PET-MAD relaxed them, and then, with every mass set to 25 u, melted the middle of the stack at 5000 K, held it at 3200 K for 4.5 ps, cooled it to 1400 K in 9 ps and then to 100 K, and relaxed it. r²SCAN at 500 eV (PAW, Γ point, dipole correction) then relaxed it for up to 12 steps, towards 0.12 eV/Å. Atoms tagged 0 stayed where the potentials put them, and those tagged 2 moved as one body. The undoped stacks' and crystalline oxides' values were calculated beforehand in the DFT code, with the same PAW files. A threshold shift is the vacuum step of a blank, which is the same stack with a layer of HfO₂, less this stack's.", "check_against_measurements": "This method missed its check: for six elements, differences between mean shifts were 0.32 V off, where 0.25 was allowed and predicting no change gives 0.44. That supports a large change's direction, and not its size. The other quantities are unchecked. Measured with Al alone, in other stacks: +40 mV for each 10¹⁴/cm² (Suarez-Segovia et al., IEEE Electron Device Letters), and +0.12 V for 0.56 nm of its oxide (Zheng et al., IEEE Transactions on Electron Devices, 2022). No measured shift was compared for Ca.", "limits": "There is no silicon channel, gate metal or fixed charge, and the layer was put at the interface by hand. The potentials have no explicit long-range electrostatics. PET-MAD's energies favour large dipoles more than r²SCAN's do, so it probably exaggerates differences between layers. The slab's free faces can set its gap. The melt's height is fixed by an assumed volume for each oxide, which the added thickness mostly repeats.", "note": "This is one small glass. Its step scatters from glass to glass by 0.6 to 1.2 V, depending on the layer, so only the mean of many is a prediction. A state's shares are as the DFT code divides it among the atoms, and another division would give other shares.", "zero_of_the_shifts": "The blank only adds HfO₂ to HfO₂, which should shift nothing, yet its vacuum step lies 0.26 ± 0.05 V from that of the stack with no layer, for an unknown cause. So the zero of these shifts is unsure by about that much, and those from the blank were mostly more negative than the measured ones. This layer's mean shift is negative from the blank and positive from the stack with no layer, so the calculation doesn't show which way it moves a threshold.", "threshold_shift_of_all_cells_V": {"mean": -0.211, "standard_error": 0.076, "cells": 126, "mean_from_the_stack_with_no_layer": 0.06}, "r2SCAN": {"vacuum_step_hafnia_less_silica_eV": -1.934, "slab_gap_eV": 3.442, "highest_filled_state_shares": {"Si": 0.04, "O": 0.94, "Hf": 0.0, "Al": 0.0, "Ca": 0.02}, "lowest_empty_state_shares": {"Si": 0.0, "O": 0.4, "Hf": 0.56, "Al": 0.01, "Ca": 0.03}, "threshold_shift_V": 0.408, "largest_force_left_eV_per_angstrom": 0.094, "dopants": {"Al": {"effective_coordination_number": 4.05, "oxygen_bond_angstrom": 1.775, "share_of_its_oxygens_on_Si": 0.45, "share_of_its_oxygens_on_Hf": 0.6}, "Ca": {"effective_coordination_number": 5.12, "oxygen_bond_angstrom": 2.356, "share_of_its_oxygens_on_Si": 0.27, "share_of_its_oxygens_on_Hf": 0.82}}, "Si_O_Si_bridges": 40, "oxygens_on_one_Si": 16, "O_O_bonds": 0}, "structure_from_the_learned_potentials": {"cell_angstrom": [10.5, 10.5, 29.0], "elements": "Si Si O O Si O Si O Si Si O O O O O O Si O O Si O O Si O O O O O Si O O O O Si O O Si Si O O Si O Si Si O O Si Si O O O O O O Si O O O O O O O Si O O Si O Si Si O O Si O O O Hf Hf O Hf Hf O Hf Hf O O O O O O Hf O O O O O O O O O Hf Hf O O O Hf Hf O O O Hf O O O O Hf O Hf O O Hf Hf O Hf Hf Hf Hf O O O O O Hf O Hf O O O O O Hf O O O Hf O O O Al Ca Al Al O O O O Al Al O Ca O Al O O", "tags": "1010111100011110001000011011000000011001111000111010100111000110000100011122122211121221221112212221211211121222212111221211212111222211212111221111111111111111111", "positions_angstrom": [[3.665, 4.848, 15.249], [3.743, 7.962, 6.424], [8.566, 7.794, 14.625], [6.683, 7.696, 8.319], [10.136, 5.116, 11.122], [1.375, 7.999, 9.669], [5.756, 8.366, 11.527], [2.716, 5.623, 9.494], [7.82, 4.75, 7.477], [2.595, 2.684, 7.753], [5.491, 1.182, 6.59], [2.602, 3.068, 11.917], [1.843, 7.639, 13.861], [4.317, 8.2, 12.214], [5.87, 9.732, 10.627], [7.615, 5.301, 8.995], [2.109, 6.927, 8.733], [10.08, 1.79, 8.59], [6.169, 7.012, 10.692], [6.416, 6.373, 9.203], [4.412, 10.348, 8.552], [3.906, 3.559, 8.072], [4.159, 0.345, 7.016], [0.093, 0.433, 13.467], [6.837, 8.562, 12.758], [9.396, 4.462, 7.314], [4.635, 6.167, 15.202], [4.258, 1.343, 10.709], [6.806, 7.455, 6.707], [1.114, 6.364, 7.601], [6.284, 1.548, 9.087], [2.072, 2.208, 9.19], [2.573, 7.153, 5.572], [4.028, 4.717, 9.193], [5.128, 5.672, 8.54], [0.054, 3.805, 10.187], [10.256, 8.044, 9.849], [6.64, 1.864, 7.521], [7.368, 5.939, 6.452], [1.062, 5.36, 11.978], [1.85, 4.221, 12.792], [2.934, 4.858, 13.797], [0.482, 10.371, 11.871], [9.496, 8.738, 6.779], [3.752, 9.564, 6.124], [1.523, 3.654, 7.08], [4.155, 2.762, 11.465], [0.535, 2.302, 9.79], [4.573, 4.035, 10.552], [0.493, 5.216, 5.384], [8.974, 4.846, 12.149], [6.892, 3.44, 7.244], [0.729, 3.412, 13.669], [9.544, 8.254, 8.34], [1.056, 6.641, 6.009], [9.871, 6.54, 10.323], [10.081, 9.23, 11.027], [0.406, 1.256, 11.024], [3.296, 7.754, 7.988], [2.926, 1.389, 6.863], [8.011, 1.134, 7.124], [1.976, 9.855, 12.107], [1.282, 7.667, 15.328], [10.473, 7.84, 5.827], [5.292, 7.533, 6.091], [9.605, 1.288, 7.096], [10.063, 10.273, 6.714], [5.249, 0.472, 9.781], [0.107, 3.94, 6.376], [7.954, 8.522, 6.237], [10.096, 2.412, 5.987], [7.416, 8.826, 14.212], [7.911, 10.382, 14.545], [8.208, 5.542, 16.129], [1.889, 3.943, 21.799], [8.608, 0.442, 23.181], [7.098, 2.367, 18.211], [4.607, 7.448, 21.606], [3.362, 0.444, 23.19], [6.023, 2.194, 22.08], [0.572, 5.38, 19.81], [1.466, 5.687, 17.916], [9.621, 0.206, 15.791], [9.859, 3.946, 21.595], [0.621, 2.098, 19.752], [9.858, 0.445, 21.599], [4.658, 2.198, 23.557], [5.639, 9.028, 19.942], [4.608, 0.448, 21.603], [0.775, 5.694, 22.081], [2.602, 4.891, 16.449], [5.167, 0.967, 15.346], [5.91, 4.127, 17.808], [9.856, 7.446, 21.596], [1.888, 7.446, 21.801], [0.518, 1.691, 15.806], [9.906, 2.197, 23.555], [7.466, 9.195, 23.605], [7.465, 5.69, 23.61], [6.981, 8.891, 18.417], [6.022, 9.194, 22.083], [3.173, 2.665, 18.651], [2.71, 0.31, 17.163], [2.215, 2.195, 23.616], [9.126, 7.328, 16.548], [9.626, 0.237, 19.625], [0.258, 7.389, 17.987], [2.216, 9.195, 23.615], [0.671, 9.445, 19.904], [3.36, 7.445, 23.192], [7.137, 0.444, 21.789], [4.608, 3.952, 21.605], [1.888, 0.445, 21.802], [3.035, 8.807, 19.088], [0.775, 2.194, 22.084], [5.739, 2.334, 19.773], [4.475, 7.907, 15.894], [5.632, 5.735, 19.956], [9.907, 9.191, 23.555], [8.611, 7.441, 23.182], [9.894, 3.793, 19.522], [7.464, 2.192, 23.604], [1.388, 9.096, 18.054], [4.352, 7.38, 19.567], [0.774, 9.194, 22.084], [1.472, 2.045, 17.789], [7.138, 3.944, 21.79], [0.31, 6.39, 15.636], [0.512, 3.838, 17.751], [0.111, 0.326, 17.797], [7.134, 7.442, 21.797], [3.36, 3.944, 23.192], [9.906, 5.692, 23.552], [8.611, 3.942, 23.18], [8.488, 9.318, 16.952], [0.423, 9.012, 15.831], [4.657, 5.695, 23.567], [8.244, 4.182, 18.512], [2.214, 5.695, 23.612], [4.56, 4.048, 19.372], [8.256, 9.42, 19.745], [8.539, 1.954, 19.467], [4.659, 9.197, 23.561], [6.02, 5.692, 22.088], [7.717, 7.005, 18.078], [6.225, 8.905, 15.418], [2.86, 1.567, 14.438], [2.918, 8.763, 13.037], [4.292, 0.421, 19.295], [7.276, 5.336, 17.613], [3.473, 0.358, 15.566], [4.619, 3.593, 15.415], [6.195, 0.269, 17.749], [8.013, 1.505, 16.494], [5.202, 7.753, 17.724], [6.697, 0.285, 15.959], [1.11, 1.782, 14.136], [2.444, 7.677, 16.563], [9.448, 5.023, 14.202], [3.193, 5.721, 19.008], [4.562, 2.302, 14.323], [5.088, 2.628, 12.756], [3.551, 9.344, 14.712]]}, "structure_after_r2SCAN": {"cell_angstrom": [10.5, 10.5, 29.0], "elements": "Si Si O O Si O Si O Si Si O O O O O O Si O O Si O O Si O O O O O Si O O O O Si O O Si Si O O Si O Si Si O O Si Si O O O O O O Si O O O O O O O Si O O Si O Si Si O O Si O O O Hf Hf O Hf Hf O Hf Hf O O O O O O Hf O O O O O O O O O Hf Hf O O O Hf Hf O O O Hf O O O O Hf O Hf O O Hf Hf O Hf Hf Hf Hf O O O O O Hf O Hf O O O O O Hf O O O Hf O O O Al Ca Al Al O O O O Al Al O Ca O Al O O", "tags": "1010111100011110001000011011000000011001111000111010100111000110000100011122122211121221221112212221211211121222212111221211212111222211212111221111111111111111111", "positions_angstrom": [[3.668, 4.688, 15.122], [3.743, 7.962, 6.424], [8.467, 7.559, 14.484], [6.683, 7.696, 8.319], [10.085, 5.08, 11.057], [1.362, 7.976, 9.685], [5.706, 8.343, 11.431], [2.716, 5.622, 9.498], [7.82, 4.75, 7.477], [2.595, 2.684, 7.753], [5.491, 1.182, 6.59], [2.582, 3.012, 11.829], [1.794, 7.514, 13.629], [4.226, 8.173, 11.997], [5.912, 9.724, 10.581], [7.615, 5.301, 8.995], [2.109, 6.927, 8.733], [10.08, 1.79, 8.59], [6.167, 6.974, 10.681], [6.416, 6.373, 9.203], [4.412, 10.348, 8.552], [3.906, 3.559, 8.072], [4.159, 0.345, 7.016], [0.008, 0.328, 13.409], [6.731, 8.48, 12.692], [9.396, 4.462, 7.314], [4.656, 5.992, 15.045], [4.251, 1.308, 10.688], [6.806, 7.455, 6.707], [1.114, 6.364, 7.601], [6.284, 1.548, 9.087], [2.072, 2.208, 9.19], [2.573, 7.153, 5.572], [4.028, 4.717, 9.193], [5.128, 5.672, 8.54], [0.061, 3.811, 10.11], [10.24, 8.021, 9.829], [6.64, 1.864, 7.521], [7.368, 5.939, 6.452], [0.974, 5.282, 11.975], [1.798, 4.127, 12.718], [2.9, 4.753, 13.702], [0.424, 10.346, 11.803], [9.496, 8.738, 6.779], [3.752, 9.564, 6.124], [1.523, 3.654, 7.08], [4.15, 2.738, 11.416], [0.537, 2.301, 9.775], [4.579, 4.026, 10.54], [0.493, 5.216, 5.384], [8.883, 4.745, 12.01], [6.892, 3.44, 7.244], [0.705, 3.267, 13.586], [9.544, 8.254, 8.34], [1.056, 6.641, 6.009], [9.844, 6.528, 10.312], [10.026, 9.219, 10.976], [0.368, 1.269, 11.023], [3.296, 7.754, 7.988], [2.926, 1.389, 6.863], [8.011, 1.134, 7.124], [1.926, 9.864, 12.046], [1.221, 7.443, 15.088], [10.473, 7.84, 5.827], [5.292, 7.533, 6.091], [9.605, 1.288, 7.096], [10.063, 10.273, 6.714], [5.262, 0.464, 9.764], [0.107, 3.94, 6.376], [7.954, 8.522, 6.237], [10.096, 2.412, 5.987], [7.356, 8.641, 14.124], [7.89, 10.179, 14.426], [8.199, 5.252, 15.985], [1.817, 3.614, 21.607], [8.537, 0.112, 22.989], [7.067, 2.103, 18.067], [4.535, 7.118, 21.413], [3.29, 0.115, 22.998], [5.951, 1.864, 21.888], [0.519, 5.08, 19.66], [1.43, 5.39, 17.788], [9.609, -0.017, 15.63], [9.788, 3.617, 21.403], [0.588, 1.786, 19.585], [9.786, 0.116, 21.406], [4.586, 1.868, 23.365], [5.583, 8.724, 19.758], [4.536, 0.118, 21.411], [0.704, 5.365, 21.888], [2.599, 4.71, 16.317], [5.148, 0.789, 15.198], [5.883, 3.839, 17.644], [9.785, 7.116, 21.404], [1.816, 7.117, 21.608], [0.508, 1.484, 15.702], [9.834, 1.867, 23.363], [7.394, 8.866, 23.412], [7.393, 5.36, 23.418], [6.924, 8.623, 18.205], [5.951, 8.865, 21.89], [3.145, 2.38, 18.471], [2.692, 0.036, 17.002], [2.143, 1.865, 23.424], [9.084, 7.06, 16.361], [9.556, -0.092, 19.434], [0.235, 7.082, 17.776], [2.144, 8.865, 23.423], [0.599, 9.122, 19.708], [3.288, 7.115, 23.0], [7.066, 0.114, 21.597], [4.536, 3.622, 21.413], [1.816, 0.115, 21.61], [2.966, 8.481, 18.892], [0.703, 1.864, 21.892], [5.692, 2.029, 19.61], [4.407, 7.717, 15.726], [5.59, 5.433, 19.769], [9.835, 8.861, 23.363], [8.54, 7.111, 22.99], [9.857, 3.481, 19.344], [7.392, 1.862, 23.412], [1.336, 8.807, 17.854], [4.304, 7.082, 19.38], [0.702, 8.864, 21.892], [1.435, 1.757, 17.648], [7.066, 3.615, 21.598], [0.244, 6.169, 15.354], [0.492, 3.557, 17.592], [0.081, 0.041, 17.623], [7.062, 7.113, 21.605], [3.288, 3.614, 22.999], [9.835, 5.362, 23.36], [8.539, 3.612, 22.988], [8.48, 9.069, 16.812], [0.357, 8.768, 15.635], [4.586, 5.366, 23.375], [8.211, 3.916, 18.363], [2.143, 5.365, 23.419], [4.521, 3.752, 19.198], [8.177, 9.114, 19.572], [8.522, 1.663, 19.292], [4.588, 8.867, 23.369], [5.949, 5.362, 21.896], [7.635, 6.742, 17.871], [6.184, 8.74, 15.34], [2.841, 1.427, 14.338], [2.854, 8.683, 12.875], [4.253, 0.115, 19.114], [7.24, 5.056, 17.449], [3.457, 0.172, 15.413], [4.611, 3.431, 15.315], [6.157, 0.028, 17.588], [7.988, 1.282, 16.359], [5.123, 7.513, 17.542], [6.666, 0.089, 15.814], [1.09, 1.644, 14.043], [2.39, 7.455, 16.317], [9.336, 4.714, 14.06], [3.146, 5.414, 18.876], [4.548, 2.151, 14.224], [5.092, 2.596, 12.699], [3.529, 9.183, 14.535]]}, "run_times": ["melt and quench of 2 cells with the learned potential PET-MAD, 64 runs (163 atoms): 1,989 to 5,285 s each on 4 vCPUs (AMD EPYC, Intel Xeon).", "r²SCAN relaxation, 127 runs (163 atoms): 100 to 832 s each on 16 vCPUs (AMD EPYC, Intel Xeon).", "HSE06 single point, 4 runs (163 atoms): 403 to 799 s each on 16 vCPUs (AMD EPYC, Intel Xeon)."]}